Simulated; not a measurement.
{"title": "Si₃H₈(g) → Si₃H₇* + H*, at the two atoms of one dimer (bare Si and bare Si) on otherwise Cl-covered Si(001)-2×1", "sort": "dissociative adsorption", "process": "epitaxy on Si from the vapour, or its doping, pretreatment or contamination", "equation": "Si₃H₈(g) → Si₃H₇* + H*", "surface": "Cl-covered Si(001)-2×1: rows of dimers, eight to a cell. Each dangling bond bears Cl, except at the reacting site. The site is the two atoms of one dimer (Si and Si), which are bare. What it costs to uncover a site isn't counted. In the equation, * marks a group on the surface.", "molecules": ["trisilane"], "series": [{"series": "dissociative adsorption, as the reaction changes (crystal: Si; face: (001)-2×1; cover of the other sites: Cl; at the two atoms of one dimer (bare Si and bare Si))", "what_changes": "the reaction", "here": "Si₃H₈(g) → Si₃H₇* + H*"}, {"series": "dissociative adsorption, as the cover of the other sites changes (reaction: Si₃H₈(g) → Si₃H₇* + H*; crystal: Si; face: (001)-2×1; at the two atoms of one dimer (bare Si and bare Si))", "what_changes": "the cover of the other sites", "here": "Cl"}], "method": {"slab": "The slab has 7 atomic layers, and was built at the bulk's r²SCAN+rVV10 lattice constants. Its lowest two layers are held, as is the underside's ending of H. The top's reconstruction and cover were chosen, and weren't tested against others. For this record DFT relaxed all but the 64 held atoms of the slab's 158 (Si₁₁₂H₃₂Cl₁₄), in a periodic cell of 15.37 by 15.37 Å at 90° (2.36 nm²) that is 27.5 Å high. Any DFT that went into making the slab beforehand, as for its lattice constants, was done in our DFT code, another plane-wave PAW code.", "dft": "Plane-wave PAW DFT in VASP 6.6.1, with a cutoff of 500 eV, the single k-point (0.25, 0.25), Gaussian smearing of 0.02 eV and a dipole correction. Each gas is one molecule in a box, at the same cutoff. The PAW datasets are VASP's Cl_h, H_GW and Si, whose projectors are applied in real space on slabs. Structures were converged on r²SCAN+rVV10's own forces, to 0.03 eV/Å unless a doubt says otherwise, by our optimiser, in which a learned potential only chooses the next point. Each energy is then a single point from a fresh start, with its total moment held at a whole number. Where a closed shell on a slab had orbitals that polarise easily, or a narrow gap, a start with opposed moments was tried too, and a triplet if that won, if the gap was narrow or, in r²SCAN+rVV10, if one atom had filled and empty levels close together. A molecule with a small gap was tried at other total moments. Other methods began from r²SCAN+rVV10's moments, and on a slab kept an open shell's total. The lowest state is given, and that search can miss a lower one. The values in HSE06-D3(BJ), rev-vdW-DF2 and RPBE are such single points on r²SCAN+rVV10's structures, and not those methods' own minima or saddles. RPBE has no dispersion term, so can put a state that dispersion binds, as it does a large adsorbed molecule, far too high. Short launches in RPBE start each run, seed its spins, and print the charges of r²SCAN+rVV10's orbitals, which they then hold still. Their energies and forces, of which VASP can warn, aren't used.", "search": "Paths were searched with the potential PET-MAD (PET-MAD-S 1.6, learned from r²SCAN without spin), with D3(BJ) added. From 2 choices of reacting atoms it relaxed 112 poses with the bonds half made, tried to climb from 22 of them to saddles, and drove the bonds from 10 other starts, and found 9 paths, repeats included. 6 of the lowest paths were then tried in DFT. The record gives one that runs downhill from the gas if there is one, and otherwise the lowest, preferring those without side reactions. Each saddle has a negative curvature in DFT, and was followed down on both sides. A lower path, or another reaction altogether, may exist. Any barrier between the gas and the path's start wasn't searched for in DFT.", "clusters": "A value “on a cluster” is the slab's in HSE06-D3(BJ), plus the named method's less HSE06-D3(BJ)'s on H20Si12, which is cut from each structure around the reacting atoms, with H on its 12 cut bonds. A gas is its own cluster. Those runs are PySCF's, all-electron and scalar-relativistic (X2C), with density fitting and no counterpoise correction. The functionals are in x2c-TZVPPall with added diffuse functions, and the VV10 and rVV10 terms are evaluated on densities that were converged without them. Whatever the cluster leaves out, such as most of a molecule's binding by dispersion, stays the hybrid's. As a test of the cut, the change from r²SCAN+rVV10 to HSE06-D3(BJ) in the barrier differs by 0.01 eV between cluster and slab, or 2% of that value. In six other cases, ωB97M-V's values on a cluster lay a mean 0.07 eV (6%) from its values on the whole slab in our DFT code, mostly binding more, and 0.19 eV (25%) for one adsorption.", "zero_point_terms": "They are harmonic, from the vibrations of 17 atoms at and around the reacting bonds, with all the others held. Each is for r²SCAN+rVV10's own states, and needn't suit a method whose value is between others. DFT's are from central differences of 0.03 Å, which soften the turning of an X–H, so that a free H₂'s or HF's reads up to about 200i cm⁻¹. "}, "known_errors": ["This sort of step missed our check against measurements. Against 3 measured activation energies of hydrides' and HCl's sticking on Si(001) and Ge(001), with zero-point terms added and the lowest of our mechanisms for each, r²SCAN+rVV10 was off by 0.33 eV on average (98% of their mean size), and too low in each. On the same structures the error was 0.26 eV (77%) in HSE06-D3(BJ), 0.21 eV (62%) in rev-vdW-DF2, 0.19 eV (57%) in RPBE. An apparent activation energy of sticking is only a rough measure of the saddle's energy from the gas. These checks, and any counts of repeated searches, are from calculations in our DFT code, another code. On our DFT code's structures for 81 cases, VASP's barriers and energies differed from that code's by a mean 0.016 eV in r²SCAN+rVV10 (1.4% of their mean size), by 0.009 eV or less in HSE06-D3(BJ) and RPBE (under 1%), and by 0.031 eV in rev-vdW-DF2 (3%). In the 38 quickest of 64 cases that were repeated whole, r²SCAN+rVV10's values differed by a median 0.013 eV (1%). But three of those searches ended with another path or site, and had values up to fourfold, or 1.5 eV, apart.", "In 94 random steps of this kind, a second search with two to four times the tries found a path more than 0.1 eV lower, or one with no barrier, in 6, where barriers averaged 1.0 eV. Six slower ones hadn't ended, and neither search can find a mechanism that wasn't among its routes.", "In our DFT code, a finer k-mesh moved barriers and reaction energies by under 0.01 eV on average (under 1%), and by 0.17 eV at most.", "Energies are electronic ones, extrapolated to no smearing, with no zero-point, thermal or entropy terms and no spin–orbit coupling. They hold for this slab and coverage, and the slab's size wasn't varied for this case."], "reacting_bonds": {"site_and_mechanism": "Si₃H₇ goes to a surface Si atom and H to the other", "bonds_to_form": ["Si160–Si11", "H161–Si12"], "bonds_to_break": ["Si160–H161"]}, "outcome": "One saddle was found on the path.", "values": [{"quantity": "barrier", "definition": "The energy of the saddle less that of the path's start.", "eV": {"r²SCAN+rVV10": 0.25, "HSE06-D3(BJ)": 0.24, "rev-vdW-DF2": 0.29, "RPBE": 0.23, "ωB97M-V on a cluster": 0.36}, "agreement": "The slab's 3 methods with dispersion span 0.05 eV, or 20% of r²SCAN+rVV10's value.", "zero_point_term_to_add_eV": {"r²SCAN+rVV10": -0.02}}, {"quantity": "saddle's energy from the gas", "definition": "The energy of the saddle less that of the reactants apart. It's negative where the saddle lies below the gas's level.", "eV": {"r²SCAN+rVV10": -0.48, "HSE06-D3(BJ)": -0.66, "rev-vdW-DF2": -0.46, "RPBE": 0.41, "ωB97M-V on a cluster": -0.47}, "agreement": "The slab's 3 methods with dispersion agree on the sign, and span 0.20 eV, or 42% of r²SCAN+rVV10's value. RPBE, without dispersion, has the opposite sign to r²SCAN+rVV10.", "zero_point_term_to_add_eV": {"r²SCAN+rVV10": 0.01}}, {"quantity": "reverse barrier", "definition": "The energy of the saddle less that of the path's end.", "eV": {"r²SCAN+rVV10": 2.06, "HSE06-D3(BJ)": 2.0, "rev-vdW-DF2": 1.88, "RPBE": 1.96, "ωB97M-V on a cluster": 2.11}, "agreement": "The slab's 3 methods with dispersion span 0.18 eV, or 9% of r²SCAN+rVV10's value.", "zero_point_term_to_add_eV": {"r²SCAN+rVV10": -0.04}}, {"quantity": "largest rise", "definition": "Each method's own largest rise from one state to a later one, between the reactants and the products, among the states that it calculated. In r²SCAN+rVV10 it's from the path's start to the saddle.", "eV": {"r²SCAN+rVV10": 0.25, "HSE06-D3(BJ)": 0.24, "rev-vdW-DF2": 0.29, "RPBE": 0.41, "ωB97M-V on a cluster": 0.36}, "agreement": "The slab's 3 methods with dispersion span 0.05 eV, or 20% of r²SCAN+rVV10's value.", "zero_point_term_to_add_eV": {"r²SCAN+rVV10": -0.02}}, {"quantity": "adsorption energy", "definition": "The energy of the path's start less that of the reactants apart. It's negative where the gas binds, before it reacts. Only places near the reacting sites were searched.", "eV": {"r²SCAN+rVV10": -0.73, "HSE06-D3(BJ)": -0.9, "rev-vdW-DF2": -0.75, "RPBE": 0.18, "ωB97M-V on a cluster": -0.83}, "agreement": "The slab's 3 methods with dispersion agree on the sign, and span 0.17 eV, or 23% of r²SCAN+rVV10's value. RPBE, without dispersion, has the opposite sign to r²SCAN+rVV10.", "zero_point_term_to_add_eV": {"r²SCAN+rVV10": 0.03}}, {"quantity": "reaction energy", "definition": "The energy of the path's end less that of the reactants apart. It's negative where the step releases energy. The product is the minimum in which this path ends, and may not be the lowest.", "eV": {"r²SCAN+rVV10": -2.54, "HSE06-D3(BJ)": -2.66, "rev-vdW-DF2": -2.34, "RPBE": -1.55, "ωB97M-V on a cluster": -2.58}, "agreement": "The slab's 3 methods with dispersion agree on the sign, and span 0.32 eV, or 13% of r²SCAN+rVV10's value. RPBE, without dispersion, has the same sign as r²SCAN+rVV10.", "zero_point_term_to_add_eV": {"r²SCAN+rVV10": 0.05}}, {"quantity": "reaction energy to the lowest product found", "definition": "The same equation's energy, to the lowest product of a separate search over sites and conformers, which a learned potential proposed and DFT relaxed. No path to that product was calculated. This case's series take this value. Its route or site, before it relaxed: Si₃H₇ goes to a surface Si atom and H to the other. In it Si11 is bonded to H161, Si27, Si23 and Si12; Si12 is bonded to Si160, Si24, Si28 and Si11; Si160 is bonded to H162, H163, Si159 and Si12; H161 is bonded to Si11.", "eV": {"r²SCAN+rVV10": -2.67, "HSE06-D3(BJ)": -2.82, "rev-vdW-DF2": -2.48, "RPBE": -1.62}, "agreement": "The slab's 3 methods with dispersion agree on the sign, and span 0.34 eV, or 13% of r²SCAN+rVV10's value. RPBE, without dispersion, has the same sign as r²SCAN+rVV10."}], "rate_constants": {"about": "log₁₀ of rates in s⁻¹ over one saddle at one site, by harmonic transition-state theory. Each takes its method's energies, and r²SCAN+rVV10's quantum vibrations of the atoms that the zero-point terms cover, with those under 50 cm⁻¹ raised to that. The spread is that of the methods with dispersion. It isn't the whole error, since tunnelling, other paths, anharmonic motion and the other atoms' entropy are left out. None is given where a barrier is too low for the theory, or from a molecule that the method binds by under 3kT. They haven't been checked against measurements, and aren't rates of growth or etching.", "tables": [{"of": "From the gas over the saddle. It's for a free site and an ideal gas at 1 Torr, and holds while adsorbed molecules mostly desorb again. None is given where they would mostly fill the site.", "rates": [{"celsius": 400, "log10_per_second": {"r²SCAN+rVV10": 3.3, "HSE06-D3(BJ)": 4.6, "rev-vdW-DF2": 3.2, "RPBE": -3.4, "ωB97M-V on a cluster": 3.2}, "spread_in_decades": 1.4}, {"celsius": 600, "log10_per_second": {"r²SCAN+rVV10": 2.6, "HSE06-D3(BJ)": 3.7, "rev-vdW-DF2": 2.5, "RPBE": -2.5, "ωB97M-V on a cluster": 2.5}, "spread_in_decades": 1.2}, {"celsius": 800, "log10_per_second": {"r²SCAN+rVV10": 2.3, "HSE06-D3(BJ)": 3.1, "rev-vdW-DF2": 2.2, "RPBE": -1.9, "ωB97M-V on a cluster": 2.2}, "spread_in_decades": 0.9}, {"celsius": 1000, "log10_per_second": {"r²SCAN+rVV10": 2.0, "HSE06-D3(BJ)": 2.8, "rev-vdW-DF2": 2.0, "RPBE": -1.5, "ωB97M-V on a cluster": 2.0}, "spread_in_decades": 0.8}]}, {"of": "From the path's start over the saddle. The molecule can desorb instead, so this doesn't rank gases by how readily they react.", "rates": [{"celsius": 400, "log10_per_second": {"r²SCAN+rVV10": 10.5, "HSE06-D3(BJ)": 10.5, "rev-vdW-DF2": 10.2, "RPBE": null, "ωB97M-V on a cluster": 9.6}, "spread_in_decades": 0.9}, {"celsius": 600, "log10_per_second": {"r²SCAN+rVV10": 10.9, "HSE06-D3(BJ)": 10.9, "rev-vdW-DF2": 10.6, "RPBE": null, "ωB97M-V on a cluster": 10.2}, "spread_in_decades": 0.7}, {"celsius": 800, "log10_per_second": {"r²SCAN+rVV10": 11.1, "HSE06-D3(BJ)": 11.2, "rev-vdW-DF2": 10.9, "RPBE": null, "ωB97M-V on a cluster": 10.6}, "spread_in_decades": 0.6}, {"celsius": 1000, "log10_per_second": {"r²SCAN+rVV10": 11.3, "HSE06-D3(BJ)": 11.3, "rev-vdW-DF2": 11.2, "RPBE": null, "ωB97M-V on a cluster": 10.9}, "spread_in_decades": 0.4}]}, {"of": "Backwards from the path's end over the saddle.", "rates": [{"celsius": 400, "log10_per_second": {"r²SCAN+rVV10": -2.5, "HSE06-D3(BJ)": -2.0, "rev-vdW-DF2": -1.1, "RPBE": -1.8, "ωB97M-V on a cluster": -2.9}, "spread_in_decades": 1.8}, {"celsius": 600, "log10_per_second": {"r²SCAN+rVV10": 1.0, "HSE06-D3(BJ)": 1.4, "rev-vdW-DF2": 2.0, "RPBE": 1.6, "ωB97M-V on a cluster": 0.7}, "spread_in_decades": 1.3}, {"celsius": 800, "log10_per_second": {"r²SCAN+rVV10": 3.2, "HSE06-D3(BJ)": 3.5, "rev-vdW-DF2": 4.0, "RPBE": 3.7, "ωB97M-V on a cluster": 2.9}, "spread_in_decades": 1.1}, {"celsius": 1000, "log10_per_second": {"r²SCAN+rVV10": 4.7, "HSE06-D3(BJ)": 4.9, "rev-vdW-DF2": 5.4, "RPBE": 5.1, "ωB97M-V on a cluster": 4.5}, "spread_in_decades": 0.9}]}]}, "notes": ["HSE06-D3(BJ)'s exact exchange is on VASP's coarser grid (PRECFOCK = Fast). "], "states": {"about": "All of these are r²SCAN+rVV10's, unless a key names another method. An atom's number is its place in the cell, and a bonded neighbour is any atom within about 1.3 times the sum of the covalent radii, which at a saddle can be a mere contact. Energies count from the surface before the step, with any arriving gas far away. An imaginary wavenumber is from DFT's curvature along a direction that the optimiser's model gave, so its size is roughly a lower limit. Stiff vibrations are the harmonic ones above 1300 cm⁻¹, of the atoms around the reacting bonds alone. A slab's gap and edges are those of the whole thin slab at its k-points, surface states and underside included, so they aren't the material's own. Those points omit Γ, so they can overstate even the slab's gap, and serve only to compare states. Where a molecule has no bound empty level, its LUMO is a state of its box. The dipole is the whole cell's, and is positive where its positive end is on top. Bader's charges are left out where their basins were doubtful, and on a slab with covalent bonds between like atoms, where their signs can mislead. Hirshfeld's are on another scale, and are usually several times smaller. ", "in_order": [{"state": "the surface before the step", "is": "a minimum", "bonded_neighbours_Å": {"Si11": "Si12 2.30, Si27 2.38, Si23 2.38", "Si12": "Si11 2.30, Si28 2.33, Si24 2.33"}, "hirshfeld_charges_e": {"Si11": -0.05, "Si12": 0.1}, "gap_eV": {"r²SCAN+rVV10": 1.16, "HSE06-D3(BJ)": 1.56}, "band_edges_from_the_vacuum_eV": {"r²SCAN+rVV10": {"highest_filled": -6.06, "lowest_empty": -4.9}, "HSE06-D3(BJ)": {"highest_filled": -6.31, "lowest_empty": -4.75}}, "dipole_e_Å": -1.1}, {"state": "the arriving gas", "is": "a molecule of Si₃H₈", "lengths_Å": {"Si160–H161": 1.48}, "stiff_vibrations_per_cm": [2190, 2198, 2204, 2209, 2217, 2219, 2221, 2222], "bonded_neighbours_Å": {"Si160": "H161 1.48, H162 1.48, H163 1.48, Si159 2.33", "H161": "Si160 1.48"}, "hirshfeld_charges_e": {"Si160": 0.21, "H161": -0.07}, "homo_lumo_gap_eV": {"r²SCAN+rVV10": 6.36, "HSE06-D3(BJ)": 6.9}}, {"state": "the path's start", "is": "a minimum", "energy_eV": -0.73, "lengths_Å": {"Si160–Si11": 3.77, "H161–Si12": 1.74, "Si160–H161": 1.58}, "stiff_vibrations_per_cm": [1747, 2187, 2213, 2220, 2229, 2236, 2239, 2261], "bonded_neighbours_Å": {"Si11": "Si12 2.38, Si27 2.39, Si23 2.40", "Si12": "H161 1.74, Si28 2.36, Si24 2.36, Si11 2.38", "Si160": "H163 1.48, H162 1.48, H161 1.58, Si159 2.34", "H161": "Si160 1.58, Si12 1.74"}, "hirshfeld_charges_e": {"Si11": -0.08, "Si12": 0.1, "Si160": 0.26, "H161": -0.06}, "gap_eV": {"r²SCAN+rVV10": 1.45, "HSE06-D3(BJ)": 1.84}, "dipole_e_Å": -0.57}, {"state": "the saddle", "is": "a saddle", "energy_eV": -0.48, "lengths_Å": {"Si160–Si11": 2.91, "H161–Si12": 1.59, "Si160–H161": 1.74}, "angles_deg": {"H161–Si160–Si11": 79, "Si160–H161–Si12": 114}, "stiff_vibrations_per_cm": [1723, 2101, 2143, 2211, 2223, 2240, 2243, 2256], "bonded_neighbours_Å": {"Si11": "Si27 2.37, Si23 2.38, Si12 2.38, Si160 2.91", "Si12": "H161 1.59, Si28 2.35, Si24 2.36, Si11 2.38, Si160 2.80", "Si160": "H163 1.48, H162 1.50, H161 1.74, Si159 2.34, Si12 2.80, Si11 2.91", "H161": "Si12 1.59, Si160 1.74"}, "hirshfeld_charges_e": {"Si11": -0.06, "Si12": 0.08, "Si160": 0.22, "H161": -0.05}, "gap_eV": {"r²SCAN+rVV10": 1.42, "HSE06-D3(BJ)": 1.8}, "dipole_e_Å": -0.72}, {"state": "the path's end", "is": "a minimum", "energy_eV": -2.54, "lengths_Å": {"Si160–Si11": 2.36, "H161–Si12": 1.49, "Si160–H161": 3.21}, "stiff_vibrations_per_cm": [2168, 2181, 2182, 2204, 2207, 2218, 2221, 2228], "bonded_neighbours_Å": {"Si11": "Si160 2.36, Si27 2.37, Si23 2.37, Si12 2.41", "Si12": "H161 1.49, Si24 2.34, Si28 2.35, Si11 2.41", "Si160": "H163 1.49, H162 1.49, Si159 2.33, Si11 2.36", "H161": "Si12 1.49"}, "hirshfeld_charges_e": {"Si11": 0.02, "Si12": 0.07, "Si160": 0.12, "H161": -0.06}, "gap_eV": {"r²SCAN+rVV10": 1.85, "HSE06-D3(BJ)": 2.3}, "dipole_e_Å": -0.92}]}, "structures": {"about": "Positions in Å of the reacting groups and the atoms that hold them, with the vacuum along +z. The slab is periodic in its plane, so two bonded atoms may be printed a cell apart. The minima and saddles are r²SCAN+rVV10's.", "the path's start": "Si11 8.21 7.71 15.30; Si12 10.53 7.70 14.77; Si23 7.81 5.87 13.82; Si24 11.43 5.76 13.78; Si27 7.80 9.52 13.80; Si28 11.42 9.62 13.74; Si159 10.43 8.87 19.15; Si160 11.10 7.20 17.67; H161 11.38 7.90 16.28; H162 12.44 6.61 17.93; H163 10.10 6.15 17.38; Si164 12.34 9.99 19.92; H165 12.81 9.30 21.14; H166 13.41 9.94 18.89; H167 12.02 11.41 20.23; H168 9.42 9.72 18.48; H169 9.79 8.12 20.26", "the saddle": "Si11 8.25 7.71 15.20; Si12 10.60 7.71 14.79; Si23 7.80 5.84 13.80; Si24 11.43 5.75 13.76; Si27 7.79 9.55 13.77; Si28 11.41 9.63 13.72; Si159 8.62 8.54 18.97; Si160 9.99 7.35 17.50; H161 11.15 7.81 16.28; H162 11.30 7.28 18.23; H163 9.64 5.94 17.20; Si164 9.69 10.32 20.06; H165 9.13 10.40 21.43; H166 11.14 10.00 20.14; H167 9.49 11.61 19.37; H168 7.28 8.83 18.41; H169 8.50 7.44 19.98", "the path's end": "Si11 8.43 7.70 15.06; Si12 10.85 7.68 14.95; Si23 7.79 5.80 13.80; Si24 11.43 5.76 13.74; Si27 7.80 9.59 13.79; Si28 11.43 9.61 13.75; Si159 6.62 8.11 18.89; Si160 8.41 7.79 17.42; H161 11.42 7.68 16.32; H162 9.36 8.92 17.64; H163 9.13 6.55 17.81; Si164 7.68 8.55 20.92; H165 6.70 8.68 22.03; H166 8.62 7.45 21.24; H167 8.45 9.82 20.81; H168 5.78 9.26 18.49; H169 5.80 6.88 18.98"}, "run_times": ["relaxations with the learned potential PET-MAD and D3(BJ) (158 atoms): 81 s on 8 vCPUs (AMD EPYC).", "search for the step's paths with the learned potential PET-MAD and D3(BJ) (169 atoms): 3,542 s on 16 vCPUs (AMD EPYC).", "search for the lowest product with the learned potential PET-MAD and D3(BJ) (169 atoms): 388 s on 16 vCPUs (Intel Xeon).", "single points of a molecule or a capped cluster in HSE06-D3(BJ), ωB97M-V, r²SCAN+rVV10, in a triple-zeta basis, in PySCF, 2 runs (11 to 21 atoms): 36 to 284 s each on 8 vCPUs (Intel Xeon).", "single points of a molecule or a capped cluster in HSE06-D3(BJ), ωB97M-V, r²SCAN+rVV10, in a triple-zeta basis, in PySCF, 3 runs (32 atoms): 341 to 423 s each on 16 vCPUs (AMD EPYC)."]}